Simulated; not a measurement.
{"formula": "MnCrCl6", "space_group": "C2", "property": "magnetic ordering temperature, exchange couplings and magnons", "method": {"name": "r²SCAN+U+rVV10 (U = 1.7 eV on Mn and 1 eV on Cr) fit to collinear orders' energies, with a classical Monte Carlo", "program": "The DFT code and UppASD 6.0.2", "known_error": "On oxides and fluorides with a U it was mostly too low, and came within a quarter of the measured ordering temperature for 7 of 9 in our first test but only 1 of 11 in a second, where it gave 0.1 to 2 times the measured one, and it was far too high for a ferromagnetic iodide."}, "notes": ["The couplings are from the energies of collinear orders, with the relaxed crystal held. 26 runs were made, in cells of up to 32 atoms. The k-meshes have 24 to 125 points.", "The magnons are from linear spin-wave theory without anisotropy.", "The Curie–Weiss temperature is much rougher than an ordering temperature, and can have the wrong sign where couplings compete.", "A coupling's neighbours are the number of such pairs that an atom of its first site has, on average.", "With a U the couplings and magnons may still be too strong. Classical spins order too low, which can hide that in the temperature.", "The remaining notes are on the crystal's structure and ground state.", "In our tests on five chlorides and bromides, the gap in r²SCAN with a U was up to 1.5 eV too narrow.", "r²SCAN+U+rVV10 can choose the wrong magnetic order, or give one to a crystal that really has none."], "caution": "Some of these results are doubtful; see the notes after them.", "structure": {"cell": {"a": 5.949, "b": 10.573, "c": 6.039, "beta": 106.61}, "sites": [["Mn", "2a", 0, 0, 0], ["Cr", "2a", 0, 0.6681, 0], ["Cl", "4c", 0.221, 0.8247, 0.2327], ["Cl", "4c", 0.2429, 0.6554, 0.759], ["Cl", "4c", 0.2493, 0.5079, 0.2259]], "relaxed_in": "r²SCAN+U+rVV10 (U = 1.7 eV on Mn and 1 eV on Cr)", "starting_structure": "a calculated one from the Open Quantum Materials Database"}, "values": {"neel_temperature_K": 23, "mean_field_temperature_K": 92, "curie_weiss_temperature_K": 64, "model_keeps_the_order": true, "magnon_bandwidth_meV": 26, "fastest_magnon_speed_km_per_s": 1.6, "slowest_magnon_speed_km_per_s": 0.49, "mean_spins_with_what_they_induce_μB": {"Mn": 4.0, "Cr": 3.0}, "chief_couplings": [{"pair": "Mn–Cr", "distance_Å": 3.46, "neighbours": 2, "spins": "opposed", "J_meV": -2.3}, {"pair": "Mn–Cr", "distance_Å": 3.51, "neighbours": 1, "spins": "parallel", "J_meV": 18.8}, {"pair": "Mn–Cr", "distance_Å": 6.18, "neighbours": 2, "spins": "parallel", "J_meV": 0.37}, {"pair": "Mn–Mn", "distance_Å": 5.95, "neighbours": 2, "spins": "parallel", "J_meV": 0.8}, {"pair": "Mn–Mn", "distance_Å": 6.04, "neighbours": 2, "spins": "opposed", "J_meV": 0.41}, {"pair": "Cr–Cr", "distance_Å": 6.07, "neighbours": 4, "spins": "opposed", "J_meV": 0.36}]}, "ground_state": {"method": "r²SCAN+U+rVV10", "program": "dft", "energy_above_hull_meV_per_atom": 13, "magnetic_order": "antiferromagnetic"}, "notes_on_the_results": {"notes": ["They are fitted to E = −Σ J e·e over pairs of unit vectors, so a positive J favours parallel spins. There are 14 couplings, out to 7.2 Å, which take in those of longer bonds. Of the couplings, 8 are too small to tell from none, and taken as none. The fit misses the energies by 0.29 meV per spin, where those energies span 24 meV per spin. With only 7 of the couplings it misses by 0.51, so the others may be standing in for something else, and the results are rough.", "All of one atom's couplings add up to: Mn +25.0, Cr +22.7 meV. In such a sum each counts as positive where it favours this order. In the model, parallel spins lie 3.5 meV per spin above this order, with the structure held.", "In the model this order is stable against every small turn, so no spiral, canting or other order lies lower.", "With the same couplings, quantum spins that all had one S would have mean-field and Curie–Weiss temperatures (S + 1)/S times as large as these classical ones. But the model's moments differ in size, and if the real spins do too, no such factor holds."]}, "run_times": {"this_property": ["r²SCAN+U+rVV10 single point, 24 runs (spin-polarised): from 11 s (16 atoms, 48 k-points) to 69 s (32 atoms, 30 k-points) on 16 vCPUs (Intel Xeon), summing to 12 min.", "r²SCAN+U+rVV10 single point, 2 runs (8 atoms, 5×5×5 k-mesh, spin-polarised): 36 to 37 s each on 4 vCPUs (Intel Xeon).", "UppASD, classical Heisenberg Monte Carlo temperature scan with the model's ground state and spin waves (4 spins and 18 couplings per cell, supercells of some thousands of spins): 14 s on 16 vCPUs (Intel Xeon).", "Together these used 3.4 vCPU-hours."]}}